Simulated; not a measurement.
{"material": "amorphous SiO₂/largely crystalline HfO₂ with an oxide layer of 50% Dy and 50% Li", "family": "dipole layers between amorphous silica and largely crystalline hafnia", "design": {"dopant": "Li", "codopant": "Dy", "share": 50}, "added_cations_1e14_per_cm2": {"Dy": 3.63, "Li": 3.63}, "method": "Learned potentials made this structure. NEP89 quenched the two films, and PET-MAD relaxed them, and then, with every mass set to 25 u, melted the middle of the stack at 5000 K, held it at 3200 K for 4.5 ps, cooled it to 1400 K in 9 ps and then to 100 K, and relaxed it. r²SCAN in our DFT code at 500 eV (PAW, Γ point, dipole correction) then relaxed it for up to 12 steps, towards 0.12 eV/Å. Atoms tagged 0 stayed where the potentials put them, and those tagged 2 moved as one body. The undoped stacks' and crystalline oxides' values were calculated beforehand in our DFT code, with the same PAW files. A threshold shift is the vacuum step of a blank, which is the same stack with a layer of HfO₂, less this stack's. The learned potential is poor for open 4f shells, so it melted Y in place of Dy, and only the DFT relaxation tells the two apart. There Dy is trivalent, with its 4f electrons held in the core, so their levels are left out of the gap.", "check_against_measurements": "This method missed its check: for six elements, differences between mean shifts were 0.32 V off, where 0.25 was allowed and predicting no change gives 0.44. That supports a large change's direction, and not its size. The other quantities are unchecked. Measured with Dy alone, in other stacks: about −0.25 V from a 1 nm cap, of which an unknown share reached the interface (Van Elshocht et al., Journal of Vacuum Science and Technology B 27, 209, 2009). No measured shift was compared for Li.", "limits": "There is no silicon channel, gate metal or fixed charge, and the layer was put at the interface by hand. The potentials have no explicit long-range electrostatics. PET-MAD's energies favour large dipoles more than r²SCAN's do, so it probably exaggerates differences between layers. The slab's free faces can set its gap. The melt's height is fixed by an assumed volume for each oxide, which the added thickness mostly repeats.", "note": "This is one small glass. Its step scatters from glass to glass by 0.6 to 1.2 V, depending on the layer, so only the mean of many is a prediction. A state's shares are as our DFT code divides it among the atoms, and another division would give other shares.", "caution": "Some of these results are doubtful; see the notes after them.", "zero_of_the_shifts": "The blank only adds HfO₂ to HfO₂, which should shift nothing, yet its vacuum step lies 0.26 ± 0.05 V from that of the stack with no layer, for an unknown cause. So the zero of these shifts is unsure by about that much, and those from the blank were mostly more negative than the measured ones.", "threshold_shift_of_all_cells_V": {"mean": -0.614, "standard_error": 0.071, "cells": 128, "mean_from_the_stack_with_no_layer": -0.349}, "r2SCAN": {"vacuum_step_hafnia_less_silica_eV": -0.609, "slab_gap_eV": 4.069, "highest_filled_state_shares": {"O": 0.93, "Si": 0.01, "Hf": 0.01, "Dy": 0.05, "Li": 0.01}, "lowest_empty_state_shares": {"O": 0.41, "Si": 0.0, "Hf": 0.58, "Dy": 0.0, "Li": 0.0}, "threshold_shift_V": -0.916, "largest_force_left_eV_per_angstrom": 0.09, "dopants": {"Dy": {"effective_coordination_number": 4.77, "oxygen_bond_angstrom": 2.197, "share_of_its_oxygens_on_Si": 0.36, "share_of_its_oxygens_on_Hf": 0.71}, "Li": {"effective_coordination_number": 3.51, "oxygen_bond_angstrom": 1.983, "share_of_its_oxygens_on_Si": 0.58, "share_of_its_oxygens_on_Hf": 0.5}}, "Si_O_Si_bridges": 43, "oxygens_on_one_Si": 10, "O_O_bonds": 0}, "structure_from_the_learned_potentials": {"cell_angstrom": [10.5, 10.5, 28.0], "elements": "O Si Si O O O Si O O O O Si O Si Si O Si Si O O O Si Si O O O O O O O O O Si O O O Si Si O O O Si O O O O Si O Si O Si O O O O Si O O Si Si O O Si Si O O Si O Si O O O Hf O O Hf O O Hf O O O Hf Hf Hf O O Hf O O Hf O O Hf O O O Hf O O O O O O Hf Hf O O O O O O O O O O O Hf Hf O O O O O O Hf Hf O O Hf O O Hf Hf Hf O O O O Hf O Hf Hf Hf Dy O O Li O Dy Li O Dy O Li O O Li O Dy", "tags": "1101111001111010111110111011011110010100000000110000011001111100100100001221221122211221221112221111111221112112122212211121221222112222211112211111111111111111", "positions_angstrom": [[1.57, 2.662, 9.572], [1.765, 7.9, 9.131], [0.545, 3.571, 8.651], [1.09, 1.694, 12.119], [10.15, 4.334, 9.783], [7.287, 6.76, 15.592], [5.024, 2.33, 11.748], [4.433, 6.752, 5.064], [5.133, 9.379, 5.56], [9.722, 0.979, 10.474], [4.883, 5.513, 9.323], [8.67, 4.84, 10.156], [9.384, 0.521, 13.26], [8.955, 9.348, 6.701], [4.01, 4.091, 16.116], [5.259, 4.156, 5.12], [10.05, 8.446, 11.114], [6.768, 5.235, 15.295], [0.482, 9.602, 11.798], [5.306, 1.806, 10.184], [8.352, 4.82, 11.703], [8.358, 6.497, 7.954], [3.679, 9.642, 10.846], [5.891, 3.696, 11.866], [3.413, 2.768, 11.701], [4.256, 7.725, 7.502], [8.639, 6.407, 9.566], [9.178, 7.606, 12.134], [6.817, 6.023, 7.878], [5.394, 1.342, 12.996], [8.841, 9.105, 10.186], [2.666, 4.294, 15.224], [5.78, 0.502, 9.322], [9.848, 2.943, 7.677], [9.446, 10.3, 7.915], [3.63, 9.039, 12.298], [4.066, 5.213, 5.498], [2.223, 1.962, 10.921], [5.896, 3.523, 7.53], [5.955, 1.586, 5.605], [10.474, 4.151, 5.388], [6.244, 3.152, 5.985], [1.408, 8.662, 7.738], [2.59, 8.597, 5.497], [10.284, 9.016, 5.775], [8.441, 7.936, 7.275], [7.266, 4.044, 12.673], [7.886, 2.808, 13.406], [6.064, 0.06, 6.219], [7.864, 3.404, 5.798], [1.165, 8.214, 6.205], [2.559, 4.74, 5.051], [1.379, 4.453, 7.554], [7.388, 0.584, 9.347], [2.869, 0.539, 10.554], [1.242, 4.994, 6.002], [0.971, 6.608, 6.034], [2.403, 6.427, 8.921], [10.324, 0.626, 12.0], [8.885, 0.055, 9.427], [5.209, 9.766, 10.217], [7.371, 4.127, 9.474], [9.262, 3.897, 6.462], [3.867, 6.323, 8.291], [2.955, 8.67, 9.807], [5.434, 0.229, 7.718], [4.122, 8.143, 5.903], [0.504, 7.652, 10.09], [6.134, 4.733, 8.592], [9.126, 5.378, 7.104], [7.634, 10.082, 6.062], [3.843, 5.244, 7.097], [5.179, 0.675, 15.152], [5.566, 7.802, 21.133], [5.564, 0.025, 20.939], [0.128, 2.398, 17.534], [9.065, 7.801, 21.131], [7.317, 5.315, 22.894], [0.271, 8.128, 16.949], [7.274, 1.266, 19.302], [9.068, 0.025, 20.94], [0.314, 2.875, 22.944], [9.065, 4.022, 22.521], [9.179, 5.466, 18.756], [7.353, 2.651, 17.556], [3.814, 5.316, 22.894], [9.063, 2.551, 21.131], [3.687, 7.967, 17.205], [3.814, 8.124, 22.946], [7.315, 2.874, 22.949], [8.911, 10.413, 18.814], [3.747, 4.529, 17.688], [8.988, 8.855, 16.169], [9.066, 9.272, 22.523], [0.316, 8.124, 22.946], [0.316, 0.066, 22.896], [2.016, 9.276, 16.921], [2.133, 5.422, 18.812], [6.215, 3.855, 18.5], [5.584, 7.2, 17.488], [7.43, 6.337, 19.26], [7.251, 9.349, 18.332], [7.59, 4.027, 16.009], [0.314, 5.316, 22.894], [2.066, 4.021, 22.521], [6.889, 8.588, 16.461], [3.789, 6.534, 19.324], [3.794, 7.658, 15.28], [7.315, 0.064, 22.896], [3.786, 1.241, 19.248], [1.948, 6.716, 17.287], [9.067, 5.275, 20.937], [9.798, 5.222, 14.283], [2.066, 0.024, 20.939], [5.566, 5.276, 20.938], [5.566, 2.551, 21.134], [5.98, 1.298, 17.022], [5.566, 4.022, 22.521], [7.315, 6.687, 21.42], [9.703, 6.347, 17.036], [9.027, 3.532, 18.398], [0.363, 6.388, 19.384], [2.066, 2.55, 21.131], [0.924, 4.204, 17.869], [3.815, 2.875, 22.947], [3.815, 1.435, 21.422], [5.558, 5.639, 18.775], [7.316, 8.123, 22.948], [2.064, 5.275, 20.938], [2.065, 9.271, 22.522], [6.906, 5.279, 13.68], [3.761, 9.284, 18.856], [0.314, 6.686, 21.42], [5.566, 9.272, 22.523], [0.314, 1.436, 21.421], [2.065, 7.802, 21.13], [3.815, 0.066, 22.897], [0.301, 1.251, 19.28], [0.671, 7.656, 14.948], [2.098, 0.029, 18.654], [8.971, 1.153, 17.188], [7.314, 1.436, 21.422], [3.815, 6.687, 21.42], [5.385, 0.11, 18.666], [2.536, 8.751, 14.126], [0.204, 2.891, 15.574], [0.075, 9.287, 18.619], [9.125, 3.481, 14.602], [3.287, 0.227, 14.681], [2.151, 2.072, 14.962], [7.513, 1.059, 13.149], [5.228, 5.052, 15.707], [9.1, 7.122, 14.243], [6.853, 10.018, 14.921], [7.662, 7.647, 10.883], [4.286, 2.542, 15.64], [5.025, 9.625, 16.707], [8.81, 0.026, 15.115], [1.851, 1.409, 17.13], [0.778, 5.224, 15.719]]}, "structure_after_r2SCAN": {"cell_angstrom": [10.5, 10.5, 28.0], "elements": "O Si Si O O O Si O O O O Si O Si Si O Si Si O O O Si Si O O O O O O O O O Si O O O Si Si O O O Si O O O O Si O Si O Si O O O O Si O O Si Si O O Si Si O O Si O Si O O O Hf O O Hf O O Hf O O O Hf Hf Hf O O Hf O O Hf O O Hf O O O Hf O O O O O O Hf Hf O O O O O O O O O O O Hf Hf O O O O O O Hf Hf O O Hf O O Hf Hf Hf O O O O Hf O Hf Hf Hf Dy O O Li O Dy Li O Dy O Li O O Li O Dy", "tags": "1101111001111010111110111011011110010100000000110000011001111100100100001221221122211221221112221111111221112112122212211121221222112222211112211111111111111111", "positions_angstrom": [[1.606, 2.687, 9.482], [1.833, 8.0, 9.154], [0.545, 3.571, 8.651], [1.089, 1.919, 12.039], [10.169, 4.337, 9.791], [7.149, 7.702, 15.104], [5.008, 2.626, 11.541], [4.433, 6.752, 5.064], [5.133, 9.379, 5.56], [9.739, 1.18, 10.342], [4.878, 5.504, 9.312], [8.692, 4.858, 10.163], [9.284, 0.971, 13.109], [8.955, 9.348, 6.701], [3.976, 4.957, 15.793], [5.259, 4.156, 5.12], [10.042, 8.662, 11.071], [6.687, 6.14, 14.943], [0.388, 9.86, 11.812], [5.275, 2.056, 9.997], [8.406, 4.78, 11.717], [8.358, 6.497, 7.954], [3.71, 9.809, 10.802], [5.841, 4.007, 11.704], [3.391, 3.018, 11.556], [4.256, 7.725, 7.502], [8.672, 6.427, 9.563], [9.152, 7.812, 12.05], [6.817, 6.023, 7.878], [5.416, 1.661, 12.757], [8.819, 9.285, 10.151], [2.632, 5.138, 14.903], [5.788, 0.676, 9.273], [9.848, 2.943, 7.677], [9.446, 10.3, 7.915], [3.592, 9.273, 12.26], [4.066, 5.213, 5.498], [2.243, 2.102, 10.859], [5.896, 3.523, 7.53], [5.955, 1.586, 5.605], [10.474, 4.151, 5.388], [6.244, 3.152, 5.985], [1.408, 8.662, 7.738], [2.59, 8.597, 5.497], [10.284, 9.016, 5.775], [8.441, 7.936, 7.275], [7.107, 4.386, 12.666], [7.531, 3.264, 13.698], [6.064, 0.06, 6.219], [7.864, 3.404, 5.798], [1.165, 8.214, 6.205], [2.559, 4.74, 5.051], [1.379, 4.453, 7.554], [7.395, 0.802, 9.266], [2.882, 0.688, 10.506], [1.242, 4.994, 6.002], [0.971, 6.608, 6.034], [2.429, 6.501, 8.974], [10.278, 0.909, 11.895], [8.866, 0.208, 9.369], [5.254, 10.0, 10.252], [7.403, 4.155, 9.456], [9.262, 3.897, 6.462], [3.867, 6.323, 8.291], [3.054, 8.812, 9.732], [5.434, 0.229, 7.718], [4.122, 8.143, 5.903], [0.576, 7.867, 10.14], [6.134, 4.733, 8.592], [9.126, 5.378, 7.104], [7.634, 10.082, 6.062], [3.843, 5.244, 7.097], [5.166, 1.494, 14.927], [5.548, 8.829, 20.795], [5.546, 1.052, 20.601], [0.098, 3.308, 17.194], [9.047, 8.828, 20.793], [7.299, 6.342, 22.556], [0.274, 8.937, 16.936], [7.29, 2.244, 18.978], [9.05, 1.052, 20.602], [0.296, 3.902, 22.606], [9.047, 5.049, 22.183], [9.157, 6.355, 18.446], [7.33, 3.592, 17.224], [3.796, 6.343, 22.556], [9.045, 3.578, 20.793], [3.677, 8.871, 17.051], [3.796, 9.151, 22.608], [7.297, 3.901, 22.611], [8.856, 11.329, 18.482], [3.701, 5.372, 17.376], [8.967, 9.741, 16.177], [9.048, 10.298, 22.185], [0.298, 9.151, 22.608], [0.298, 1.093, 22.558], [1.979, 10.137, 16.749], [2.137, 6.284, 18.499], [6.185, 4.732, 18.244], [5.594, 8.078, 17.2], [7.42, 7.266, 18.92], [7.158, 10.294, 18.135], [7.541, 5.065, 15.806], [0.296, 6.343, 22.556], [2.048, 5.048, 22.182], [6.858, 9.453, 16.256], [3.776, 7.473, 18.967], [3.78, 8.546, 15.147], [7.297, 1.091, 22.558], [3.756, 2.251, 18.916], [1.955, 7.568, 17.013], [9.049, 6.302, 20.598], [9.662, 6.124, 14.144], [2.048, 1.051, 20.601], [5.548, 6.303, 20.6], [5.548, 3.578, 20.796], [5.959, 2.225, 16.737], [5.548, 5.049, 22.183], [7.297, 7.714, 21.082], [9.611, 7.21, 16.723], [9.004, 4.426, 18.079], [0.339, 7.427, 18.994], [2.048, 3.577, 20.793], [0.855, 5.126, 17.586], [3.797, 3.902, 22.609], [3.797, 2.462, 21.084], [5.563, 6.524, 18.472], [7.298, 9.15, 22.61], [2.046, 6.302, 20.6], [2.047, 10.298, 22.184], [6.754, 5.826, 13.348], [3.755, 10.264, 18.638], [0.296, 7.713, 21.082], [5.548, 10.299, 22.185], [0.296, 2.463, 21.083], [2.047, 8.829, 20.792], [3.797, 1.092, 22.559], [0.306, 2.25, 18.957], [0.656, 8.503, 14.876], [2.077, 0.998, 18.375], [8.944, 2.061, 16.847], [7.296, 2.463, 21.084], [3.797, 7.714, 21.082], [5.368, 1.086, 18.392], [2.458, 9.577, 14.03], [0.186, 3.784, 15.241], [0.079, 10.268, 18.458], [9.068, 4.362, 14.406], [3.262, 1.07, 14.442], [2.138, 2.924, 14.649], [7.422, 1.438, 13.133], [5.158, 5.967, 15.407], [9.138, 8.095, 14.18], [6.878, 10.835, 14.748], [7.706, 7.653, 10.904], [4.287, 3.417, 15.285], [5.007, 10.522, 16.488], [8.774, 0.943, 15.086], [1.821, 2.306, 16.782], [0.764, 6.117, 15.442]]}, "notes_on_the_results": {"known_limit": "Where our DFT code holds a lanthanide's 4f shell in the core, it uses pslibrary's PAW files with an added f projector. That projector was set by agreement with VASP, so a repeat in VASP isn't wholly independent. "}, "run_times": ["melt and quench of 2 cells with the learned potential PET-MAD, 64 runs (160 atoms): 2,082 to 7,195 s each on 4 vCPUs (AMD EPYC, Intel Xeon).", "r²SCAN relaxation in our DFT code, 128 runs (160 atoms): 103 to 866 s each on 16 vCPUs (AMD EPYC, Intel Xeon).", "HSE06 single point in our DFT code, 4 runs (160 atoms): 633 to 886 s each on 16 vCPUs (AMD EPYC, Intel Xeon)."]}